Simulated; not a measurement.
{"material": "amorphous Zr₆₄Cu₃₆", "nominal_atomic_percent": {"Cu": 36.0, "Zr": 64.0}, "how_its_cells_were_made": "The learned potential PET-MAD-S 1.6 cooled 6 melts of about 100 atoms (starting temperature 1700 to 1900 K) at 14 to 15 K/ps, with its pressure corrected to DFT's, to 45% of their starting temperature, and then to 300 K in a few ps. VASP, in r²SCAN at one k-point, without spin, then relaxed each glass's atoms and volume at 0 K. So fast a quench leaves more disorder than a real glass has, and the composition may really crystallise or unmix.", "cell": "Number 4 of 6. One cell's values scatter about the glass's.", "atoms_in_the_cell": {"Cu": 36, "Zr": 64}, "structure": {"method": "A learned potential's quench, relaxed in r²SCAN by VASP.", "cubic_cell_side_angstrom": 12.389, "positions_angstrom": {"Cu": [[10.51, 8.79, 0.98], [7.43, 1.19, 7.4], [9.91, 7.94, 3.35], [0.03, 10.97, 1.47], [11.02, 8.32, 9.71], [8.17, 11.2, 4.37], [9.85, 1.71, 8.55], [3.58, 4.62, 8.83], [10.19, 9.78, 5.43], [9.54, 0.9, 3.91], [10.12, 4.36, 0.04], [7.17, 2.39, 9.74], [2.26, 10.85, 0.42], [0.46, 10.63, 4.03], [11.14, 3.66, 6.89], [8.89, 6.93, 8.57], [12.0, 0.36, 4.88], [9.29, 5.81, 10.65], [4.85, 6.0, 7.31], [9.69, 7.54, 6.24], [4.71, 2.82, 10.24], [6.57, 8.11, 7.78], [3.08, 4.21, 6.46], [11.42, 8.95, 7.37], [1.34, 2.32, 5.48], [10.82, 0.85, 1.66], [1.47, 3.4, 3.09], [2.27, 9.54, 5.5], [6.15, 2.4, 2.3], [7.32, 11.36, 11.86], [2.43, 7.47, 4.17], [4.98, 0.55, 6.52], [1.07, 4.1, 7.9], [1.46, 5.11, 12.3], [3.44, 10.11, 10.53], [6.59, 3.82, 4.4]], "Zr": [[9.91, 11.09, 12.23], [6.68, 1.08, 4.65], [7.75, 9.42, 1.67], [4.13, 5.17, 11.48], [9.77, 12.21, 6.45], [0.48, 11.04, 6.72], [5.5, 10.66, 4.08], [12.23, 8.02, 4.96], [11.49, 6.25, 7.91], [11.71, 6.64, 11.83], [7.68, 8.7, 4.89], [1.89, 2.91, 10.47], [8.3, 12.14, 9.46], [10.03, 5.37, 4.87], [8.98, 6.62, 1.04], [2.45, 5.67, 2.23], [3.72, 10.54, 7.65], [4.51, 5.59, 4.66], [8.85, 3.38, 2.36], [12.35, 1.5, 7.77], [7.39, 5.79, 6.49], [8.99, 9.53, 8.07], [7.44, 6.14, 3.44], [3.45, 2.91, 1.0], [12.35, 3.1, 0.75], [1.38, 0.75, 2.4], [0.5, 8.22, 1.96], [4.09, 7.64, 9.33], [7.98, 0.21, 1.89], [6.17, 1.34, 12.14], [8.8, 2.86, 5.73], [9.46, 1.78, 11.57], [5.02, 10.33, 0.43], [8.68, 8.45, 11.03], [5.76, 3.26, 7.32], [6.64, 10.87, 6.99], [1.28, 8.92, 8.86], [11.45, 3.8, 10.11], [6.21, 9.82, 9.9], [4.71, 8.35, 5.74], [11.43, 2.73, 3.93], [1.72, 11.91, 9.44], [2.84, 7.95, 12.29], [11.21, 11.33, 9.32], [0.75, 5.04, 5.18], [6.53, 5.71, 9.52], [0.02, 0.55, 11.7], [3.85, 2.68, 4.21], [10.39, 10.81, 3.0], [4.43, 0.27, 2.28], [3.31, 0.51, 11.73], [6.05, 7.4, 12.12], [2.19, 6.97, 6.91], [7.46, 4.13, 11.9], [5.48, 4.94, 1.83], [5.3, 0.29, 9.28], [2.82, 12.35, 5.11], [4.92, 7.93, 2.52], [8.85, 4.1, 8.54], [1.51, 6.1, 9.82], [0.31, 9.65, 11.56], [3.02, 1.84, 7.8], [11.56, 5.49, 2.42], [2.69, 10.06, 2.88]]}}, "density": {"method": "The volume that VASP's r²SCAN gave after the learned potential's quench.", "known_error": "Against 31 measured amorphous metals it was 3% high on average, and its root-mean-square error in a change was 9%.", "g_per_cm3": 7.1}, "resistivity": {"method": "Calculated by the Kubo–Greenwood formula, in r²SCAN without spin, by our plane-wave PAW DFT code, at 500 eV on a shifted 3×3×3 mesh. The formula's delta function is broadened to a half-width of 0.1 eV at 1/e of its height. The conductivity is averaged over the axes. The structure is VASP's relaxed one, with no thermal motion, so the temperature enters only by the Fermi function. Spin–orbit coupling, localisation beyond the cell, and a real sample's impurities, voids and surfaces are left out.", "known_error": "It narrowly missed our bar on 93 measured amorphous metals with under 40% of Mn, Fe and Co. It was about 10% low on average, and the root-mean-square error of the logarithm was 26% (32% among films), against 53% for one constant. By a split made afterwards, the 71 that are based on transition metals give 21% against 28%, with 83% of clearly different pairs in the right order, where our bar is 85%. All ten that measure over 300 µΩ cm came out at 0.4 to 0.7 of that. Only one of the 93 held nitrogen, and none was a boride or phosphide of an early transition metal.", "at_300_k_microohm_cm": 171.0, "at_other_broadenings_microohm_cm": {"0.05 eV": 181.0, "0.2 eV": 161.0, "0.4 eV": 153.0}, "notes_on_the_results": {"cautions": ["Among the checked alloys that were calculated at 100 to 200 µΩ cm, one constant did as well as this method (22%), so a small difference from another such alloy may not be real."]}}, "density_of_states": {"method": "Our sums over the same levels, in r²SCAN without spin, by our plane-wave PAW DFT code, each broadened by exp(−x²/s²) with s = 0.15 eV, and counting both spins.", "known_error": "It wasn't checked against measurements. A measured Sommerfeld coefficient is larger than the bare one, by the electrons' coupling to vibrations and spins.", "at_the_fermi_level_per_ev_and_atom": 0.9}, "run_times": ["r²SCAN ground state and Kubo–Greenwood sums in our DFT code (100 atoms): 385 s on 16 vCPUs (AMD EPYC)."]}